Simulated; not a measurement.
{"formula": "NbRuRhPd", "space_group": "Pmmm", "property": "electric field gradients and quadrupole couplings", "method": {"name": "r²SCAN", "program": "our DFT code", "known_error": "In our tests on 74 crystals, 83 quadrupole couplings of various elements lay typically 10% from the measured ones, and within 25% four times in five, though small ones can be far off."}, "notes": ["The gradients are for atoms at rest. Vzz is the tensor's principal value of largest size. A coupling is the size of eQVzz/h, for the isotope's tabulated quadrupole moment Q (Stone, IAEA, INDC(NDS)-0833, 2021).", "The gradient at Pd is what is left of large parts that cancel. In our repeats of gradients over 0.3 × 10²¹ V/m² that passed our other checks, our DFT code's and VASP's sizes differed by over a quarter at 3 of 36 sites of Pd and 12 of 55 of Pt."], "caution": "Some of these results are doubtful; see the notes after them.", "values": {"sites": {"Nb": {"Vzz_1e21_V_per_m2": -0.85, "asymmetry": 0.63, "Vzz_axis": "along a", "isotope": "93Nb", "quadrupole_coupling_size_MHz": 6.6, "highest_NQR_line_MHz": 1.06}, "Ru": {"Vzz_1e21_V_per_m2": -4.13, "asymmetry": 0.44, "isotope": "101Ru", "quadrupole_coupling_size_MHz": 46.0, "highest_NQR_line_MHz": 13.3}, "Rh": {"Vzz_1e21_V_per_m2": 2.95, "asymmetry": 0.77}, "Pd": {"Vzz_1e21_V_per_m2": -2.16, "asymmetry": 0.66, "isotope": "105Pd", "quadrupole_coupling_size_MHz": 34.5, "highest_NQR_line_MHz": 9.65}}}, "structure": {"cell": {"a": 3.776, "b": 3.893, "c": 3.992}, "sites": [["Nb", "1a", 0, 0, 0], ["Ru", "1f", 0.5, 0.5, 0], ["Rh", "1d", 0.5, 0, 0.5], ["Pd", "1g", 0, 0.5, 0.5]], "relaxed_in": "r²SCAN", "starting_structure": "a calculated one from the Alexandria database"}, "ground_state": {"method": "r²SCAN", "program": "our DFT code", "energy_above_hull_meV_per_atom": 53, "magnetic_order": "none"}, "notes_on_the_results": {"notes": ["By Löwdin's projections, Nb's d orbitals hold 4.12 electrons, and dxy + dx²−y² − (dxz + dyz)/2 − dz² is −0.05, with z along the axis of Vzz. These counts move charge from anions to cations, so they compare only between sites with like neighbours, and to about 0.03 electron. A positive imbalance makes Vzz more positive, but uneven p orbitals, which aren't counted, often outweigh it.", "At Ru, Rh and Pd, a coarser mesh of k-points may change the gradient by up to a quarter, or by 0.04 × 10²¹ V/m² where it is small."]}, "run_times": {"this_property": ["Our DFT code, r²SCAN single point with electric field gradients, 2 runs (4 atoms): 18 s (6,720 k-points) and 31 s (16,800 k-points) on 16 vCPUs (AMD EPYC).", "Our DFT code, r²SCAN single point (4 atoms, 3,456 k-points): 32 s on 4 vCPUs (AMD EPYC).", "Together these used 15 vCPU-minutes."]}}